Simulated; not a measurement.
{"formula": "KTl2UBr8", "space_group": "P2/m", "property": "relaxed structure and formation energy", "method": {"name": "r²SCAN+rVV10", "program": "dft", "known_error": "On compounds of Pa to Cm in our tests, with or without rVV10, it missed over 50 measured formation enthalpies by 0.07 to 0.08 eV per atom and 147 volumes by 2.2% on average. Its competing phases and elements may have used any of our builds. Put on one zero, their energies agreed within 0.13 meV per atom in nine of ten, but about one magnetic run in fifty ended in another state."}, "notes": ["The values with spin–orbit coupling rest on a further run, with no atom moved and the spins started along c. All the others leave it out. With Pa to Cm we haven't tested the coupling's effect on the formation energy against measurement, and it can differ much between functionals and between programs.", "The hull is built from a list of measured and predicted phases of these elements, in the same method. Most of those were relaxed by a learned potential and then loosely by DFT, which in a few left the potential's cell as it was.", "In our tests the cohesive energies of Th to Cm missed by up to 1 eV per atom.", "Without spin–orbit coupling, which lowers free atoms of Tl, Pb, Bi and Po, the cohesive energy is too high.", "A label such as Br1 counts that element's sites, in the structure's order.", "The formation energy is relative to bcc K, hcp Tl, α-U and solid Br₂.", "Our list of phases has no other structure of this formula, so none was compared.", "A partly filled 5f shell has several states in r²SCAN, and a calculation can end in one that is up to 0.1 eV per atom above the lowest, with another gap and another ranking of the magnetic orders.", "The moments on uranium are the spins alone, without the orbital moment, which opposes the spin and is usually as large or larger. The real moments on uranium, and their order, may be quite different, or they may vanish.", "Uranium has no stable isotope, so this crystal is radioactive.", "With spin–orbit coupling a gap in r²SCAN+rVV10 is usually too narrow, so it needn't be nearer the real one than the gap without.", "r²SCAN+rVV10 can choose the wrong magnetic order, or give one to a crystal that really has none."], "caution": "Some of these results are doubtful; see the notes after them.", "structure": {"cell": {"a": 6.447, "b": 9.205, "c": 7.939, "beta": 87.72}, "sites": [["K", "1a", 0, 0, 0], ["Tl", "2l", 0.5, 0.2409, 0.5], ["U", "1b", 0, 0.5, 0], ["Br", "2m", 0.2963, 0, 0.3091], ["Br", "2n", 0.193, 0.5, 0.2925], ["Br", "4o", 0.2604, 0.2927, 0.878]], "relaxed_in": "r²SCAN+rVV10", "before_relaxation": {"source": "a calculated one from the Alexandria database", "space_group": "P2/m", "cell": {"a": 7.372, "b": 9.677, "c": 7.511, "beta": 91.54}, "sites": [["K", "1a", 0, 0, 0], ["Tl", "2l", 0.5, 0.2317, 0.5], ["U", "1b", 0, 0.5, 0], ["Br", "2m", 0.2709, 0, 0.3405], ["Br", "2n", 0.1884, 0.5, 0.3105], ["Br", "4o", 0.2231, 0.3012, 0.8748]]}}, "values": {"formation_energy_eV_per_atom": -1.31, "energy_above_hull_meV_per_atom": 66, "cohesive_energy_eV_per_atom": 3.27, "band_gap_eV": 0.86, "gap_is_direct": false, "least_direct_gap_eV": 0.89, "density_g_per_cm3": 4.67, "volume_Å3_per_atom": 39.23, "magnetic_order": "antiferromagnetic", "kind_of_order_is_decided_in_this_method": false, "net_moment_μB_per_formula_unit": 0.0, "formation_energy_with_spin_orbit_eV_per_atom": -1.294, "band_gap_with_spin_orbit_eV": 0.75, "dimensions_of_bonding": 3, "is_polar": false, "nearest_neighbours_Å": {"U–Br": 2.68, "Tl–Br": 3.02, "K–Br": 3.17}, "neighbours": {"K": "6 Br (2 at 3.17 and 4 at 3.30 Å) [KBr₆ octahedron, angles 71 to 109°]", "Tl": "6 Br (2 at 3.02, 2 at 3.35 and 2 at 3.55 Å)", "U": "6 Br (2 at 2.68 and 4 at 2.70 Å) [UBr₆ octahedron]", "Br1": "2 Tl at 3.02 Å and 1 K at 3.17 Å", "Br2": "1 U at 2.68 Å and 2 Tl at 3.55 Å", "Br3": "1 U at 2.70 Å, 1 K at 3.30 Å and 1 Tl at 3.35 Å"}, "lowest_mixture_of_other_formulas": [{"formula": "K2UBr6", "space_group": "P2_1/c", "share_of_atoms": 0.375, "formation_energy_eV_per_atom": -1.824, "structure_is_from": "Alexandria"}, {"formula": "Tl2Br3", "space_group": "C2/c", "share_of_atoms": 0.278, "formation_energy_eV_per_atom": -0.826, "structure_is_from": "the Materials Project"}, {"formula": "TlUBr6", "space_group": "Cc", "share_of_atoms": 0.222, "formation_energy_eV_per_atom": -1.32, "structure_is_by_analogy": true}, {"formula": "Tl2UBr6", "space_group": "P2_1/c", "share_of_atoms": 0.125, "formation_energy_eV_per_atom": -1.353, "structure_is_from": "Alexandria"}], "energy_above_that_mixture_meV_per_atom": 66}, "notes_on_the_results": {"notes": ["DFT reaches this structure both by itself and after a learned potential has taken the relaxation's first steps. No distortion of lower symmetry was looked for, except any that an order of spins or orbitals brings, so the crystal may be unstable against one.", "The lowest orders that were compared lie within 1 meV per magnetic atom of each other, so in this method the crystal would order only below about 10 K, if at all, unless other pairs of spins couple more strongly.", "Through its 6 Br, Tl shares edges with 2 Tl, and corners with 4 U. Through its 6 Br, U shares corners with 8 Tl. That count leaves out K.", "The magnetic order is undecided, since the lowest states are too close to rank with confidence.", "The gap depends on the order: in r²SCAN+rVV10 and on the same k-points, another state, with a net moment of 1.0 μB per formula unit, has a gap that is 0.10 eV narrower.", "Its gap is called direct or indirect in the zone of the magnetic cell, which is twice as large as the crystal's primitive cell and folds its bands. r²SCAN puts the filled 5f levels of uranium too high and the empty ones too low, so the real gap may be much wider than r²SCAN's, as it was by 1.5 to 2 eV in our tests of three dioxides.", "Spin–orbit coupling changes the gap by at most a third, and on average narrows the direct gaps by under a third of the least one, so the bands are taken not to be inverted by it."]}, "run_times": {"relaxation_and_ground_state": ["The learned potential PET-OMat, first guess at the structure, which DFT may not use (12 atoms): 8 s on 4 vCPUs (Intel Xeon).", "r²SCAN+rVV10 single point, 23 runs (spin-polarised): from 8 s (24 atoms, 3×3×3 k-mesh, light settings) to 53 s (24 atoms, 24 k-points, light settings) on 16 vCPUs, summing to 6.8 min.", "r²SCAN+rVV10 single point (12 atoms, 54 k-points, light settings): 19 s on 4 vCPUs (Intel Xeon).", "r²SCAN+rVV10 relaxation, 8 runs (spin-polarised): from 36 s (12 atoms, 54 k-points, 2 steps) to 11 min (12 atoms, 48 k-points, 20 steps) on 16 vCPUs (Intel Xeon), summing to 27 min.", "r²SCAN+rVV10 single point with band energies, 3 runs (24 atoms, spin-polarised): from 32 s (18 k-points, bands at 11 k-points) to 76 s (48 k-points, bands at 74 k-points) on 16 vCPUs (Intel Xeon), summing to 2.4 min.", "r²SCAN+rVV10+SOC single point with band energies, 2 runs (24 atoms, 18 k-points): 78 s (with a search for the band edges over many further k-points) and 93 s (bands at 11 k-points) on 16 vCPUs (Intel Xeon).", "Together these used 10 vCPU-hours."]}}